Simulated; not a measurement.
{"formula": "ZnIn2SnSb4", "space_group": "I-42m", "property": "Seebeck coefficient against doping and temperature", "of": {"carriers": "electrons"}, "method": {"name": "Boltzmann equation at a constant relaxation time, on r²SCAN's bands with spin–orbit coupling and without rVV10", "program": "The DFT code and BoltzTraP2 26.3.1", "known_error": "In our tests on six undoped semimetals at 300 K, it had the wrong sign in four, and missed the measured coefficients by 9 to 177 μV/K. In later tests with the DFT code on ScAs and WSi₂, whose bands overlap by over 1 eV, it had the right signs, and missed their small coefficients by up to 7 μV/K. In our tests on 18 doped crystals with gaps under 1 eV in r²SCAN, it missed 76 measured coefficients by 24 μV/K in the median, and nine in ten by under 100."}, "notes": ["BoltzTraP2 interpolated the bands from 177 k-points that symmetry leaves distinct, and misses further points near the edges by about 2 meV.", "The undoped values hang on the gap, and the coefficient above all on the assumption that electrons and holes have the same relaxation time.", "Each mass is that of one parabolic band with as many electrons and the same conductivity or Seebeck coefficient. Those are of the electrons alone, and count the undoped crystal's own among them.", "The values without an axis are for grains of all orientations side by side.", "While one sign of carrier conducts, the coefficient depends on how the relaxation time changes with energy, and not on its length. The second set of values has scattering in proportion to the density of states, which in doped crystals missed measurements by more, nearly always falling short, and sometimes had the wrong sign.", "Doping only moves the Fermi level in the static crystal's bands, which is crude at 10²¹ per cm³. Phonon drag and polarons are left out, and whether the crystal can be so doped or so heated isn't calculated.", "The remaining notes are on the crystal's structure and ground state.", "With spin–orbit coupling a gap in r²SCAN+rVV10 is usually too narrow, so it needn't be nearer the real one than the gap without."], "caution": "Some of these results are doubtful; see the notes after them.", "values": {"net_doping_per_cm3": [1e+18, 1e+19, 1e+20, 1e+21], "seebeck_coefficient_microvolt_per_K": {"300 K": [-120, -112, -54, null], "600 K": [-119, -176, -107, null], "900 K": [-96, -148, -153, null]}, "seebeck_coefficient_with_scattering_by_density_of_states_microvolt_per_K": {"300 K": [5, 71, -9, null], "600 K": [-17, 34, -1, null], "900 K": [-21, -3, 16, null]}, "seebeck_coefficient_by_axis_microvolt_per_K": {"a": {"300 K": [-120, -114, -55, null], "600 K": [-126, -180, -109, null], "900 K": [-108, -158, -157, null]}, "c": {"300 K": [-119, -108, -51, null], "600 K": [-102, -166, -101, null], "900 K": [-68, -125, -142, null]}}, "conductivity_over_relaxation_time_1e18_per_ohm_m_s": {"300 K": [0.58, 2.5, 15, null], "600 K": [1.2, 2.3, 14, null], "900 K": [2.8, 3.4, 13, null]}, "conductivity_over_relaxation_time_by_axis_1e18_per_ohm_m_s": {"a": {"300 K": [0.61, 2.6, 16, null], "600 K": [1.3, 2.5, 15, null], "900 K": [3.0, 3.6, 14, null]}, "c": {"300 K": [0.53, 2.2, 12, null], "600 K": [1.1, 2.0, 11, null], "900 K": [2.5, 2.9, 10, null]}}, "undoped_seebeck_coefficient_microvolt_per_K": {"300 K": -84, "600 K": -98, "900 K": -89}, "undoped_seebeck_coefficient_with_scattering_by_density_of_states_microvolt_per_K": {"300 K": -45, "600 K": -24, "900 K": -23}, "undoped_seebeck_coefficient_by_axis_microvolt_per_K": {"a": {"300 K": -87, "600 K": -106, "900 K": -101}, "c": {"300 K": -78, "600 K": -80, "900 K": -60}}, "undoped_conductivity_over_relaxation_time_1e18_per_ohm_m_s": {"300 K": 0.33, "600 K": 1.2, "900 K": 2.8}, "undoped_conductivity_over_relaxation_time_by_axis_1e18_per_ohm_m_s": {"a": {"300 K": 0.34, "600 K": 1.2, "900 K": 2.9}, "c": {"300 K": 0.3, "600 K": 1.0, "900 K": 2.5}}, "undoped_carriers_of_each_sign_per_cm3": {"300 K": 4e+17, "600 K": 3.4e+18, "900 K": 1.1e+19}, "fermi_level_above_the_conduction_band_bottom_eV": {"300 K": [0.1, 0.19, 0.37, null], "600 K": [0.09, 0.15, 0.34, null], "900 K": [0.09, 0.13, 0.31, null]}, "conductivity_mass_in_electron_masses": {"300 K": [0.053, 0.11, 0.19, null], "600 K": [0.11, 0.14, 0.2, null], "900 K": [0.17, 0.17, 0.22, null]}, "seebeck_mass_in_electron_masses": {"300 K": [0.052, 0.19, 0.39, null], "600 K": [0.17, 0.23, 0.42, null], "900 K": [0.3, 0.32, 0.47, null]}, "highest_power_factor_over_relaxation_time_1e10_W_per_m_K2_s": {"300 K": 5.2, "600 K": 20, "900 K": 40}, "doping_at_that_power_factor_per_cm3": {"300 K": 3e+20, "600 K": 3e+20, "900 K": 4e+20}, "seebeck_coefficient_at_that_power_factor_microvolt_per_K": {"300 K": -40, "600 K": -75, "900 K": -102}, "with_a_coefficient_of_at_least_100_microvolt_per_K": {"highest_power_factor_over_relaxation_time_1e10_W_per_m_K2_s": {"300 K": 3.4, "600 K": 17}, "doping_at_that_power_factor_per_cm3": {"300 K": 2e+19, "600 K": 1e+20}, "seebeck_coefficient_at_that_power_factor_microvolt_per_K": {"300 K": -101, "600 K": -101}}, "gap_of_these_bands_eV": 0.01}, "structure": {"cell": {"a": 6.397, "c": 12.844}, "sites": [["Zn", "2a", 0, 0, 0], ["In", "4d", 0, 0.5, 0.25], ["Sn", "2b", 0, 0, 0.5], ["Sb", "8i", 0.2374, 0.2374, 0.12]], "relaxed_in": "r²SCAN+rVV10", "starting_structure": "a calculated one, made by putting other elements into a structure from the Materials Project or the Crystallography Open Database and relaxing it with the learned potential PET-OMat"}, "ground_state": {"method": "r²SCAN+rVV10", "program": "dft", "energy_above_hull_meV_per_atom": 5, "magnetic_order": "none"}, "notes_on_the_results": {"notes": ["The undoped crystal's own electrons and holes change the coefficient by 10 μV/K or more up to 10¹⁹ per cm³ at 600 K and up to 10¹⁹ at 900 K, and the second set's often at heavier doping and lower temperature too. Those values hang on the gap, and on giving electrons and holes the same relaxation time. r²SCAN usually makes a gap too narrow. HSE06 gives these bands a gap of 0.22 eV.", "The bands have a gap of 0.01 eV, against a gap of 0.12 eV without spin–orbit coupling. A narrow gap or an overlap can change much with the method, and these results with it.", "Within 0.3 eV of their bottom, the conduction bands have minima at Γ (one valley) and at the zone-boundary point k = (0.5, 0.5, 0) (2 valleys, 0.16 eV higher). Here k is in the reciprocal axes of the conventional cell. Valleys with a barrier of under 15 meV between them count as one.", "A null Seebeck coefficient at one doping is where the Fermi level would lie over 0.5 eV beyond the gap, which wasn't calculated.", "The highest power factor is sought among the dopings of 10¹⁷ to 10²¹ per cm³ that give the coefficient the carriers' own sign, and leave the Fermi level within 0.5 eV of the gap. At 300, 600 and 900 K it is still rising at one of those limits. At 300 and 600 K its coefficient is under 100 μV/K in size, so the carriers' own conduction of heat would leave a poor thermoelectric.", "The remaining notes are on the crystal's structure and ground state.", "In r²SCAN+rVV10, a gap as narrow as this crystal's is often half the real one, or less."]}, "run_times": {"this_property": ["r²SCAN single point, 2 runs (8 atoms): 12 s (147 k-points) and 13 s (32 k-points) on 4 vCPUs (Intel Xeon).", "r²SCAN single point with band energies (8 atoms, 5×5×5 k-mesh, bands at 61 k-points): 10 s on 16 vCPUs (Intel Xeon).", "r²SCAN single point with band energies, 2 runs (8 atoms, 5×5×5 k-mesh, bands at 3 k-points): 6 to 8 s each on 4 vCPUs (AMD EPYC 9R45).", "r²SCAN+SOC single point with band energies, 4 runs (8 atoms, 75 k-points): from 17 s (bands at 20 k-points) to 40 s (bands at 87 k-points) on 16 vCPUs (AMD EPYC), summing to 1.9 min.", "BoltzTraP2, band interpolation and Boltzmann transport (8 atoms, 12 bands, 177 irreducible k-points): 9 s on 4 vCPUs (AMD EPYC).", "BoltzTraP2, band interpolation and search for valleys (8 atoms, 12 bands, 177 irreducible k-points): 8 s on 4 vCPUs (AMD EPYC).", "Together these used 37 vCPU-minutes."]}}